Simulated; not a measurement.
{"formula": "YSc3Ir4", "space_group": "P4/mmm", "property": "Bader charges", "method": {"name": "r²SCAN, with Bader's analysis of the density", "program": "our DFT code", "known_error": "In our tests on over 100 crystals, our DFT code's and VASP's mean charges of an element differed by 0.01 e in the median, and by about 0.3 e at most, in perchlorates, where our DFT code's match a calculation with all the electrons."}, "notes": ["A Bader charge is not an oxidation state: in a salt it's usually smaller, and in an alloy it also counts how the atoms share the space.", "Our own script averages the atoms' charges, and gives any maximum of the density on a bond between two like atoms of a non-metal or metalloid to those atoms.", "Electrons between the atoms, as in an electride, count as an atom's unless the density has a maximum there.", "The values leave out spin–orbit coupling."], "values": {"mean_charges_e": {"Y": 1.66, "Sc": 1.64, "Ir": -1.64}, "mean_basin_volumes_Å3": {"Y": 12.8, "Sc": 9.7, "Ir": 24.4}}, "structure": {"cell": {"a": 4.559, "c": 6.703}, "sites": [["Y", "1a", 0, 0, 0], ["Sc", "1b", 0, 0, 0.5], ["Sc", "1c", 0.5, 0.5, 0], ["Sc", "1d", 0.5, 0.5, 0.5], ["Ir", "4i", 0, 0.5, 0.2611]], "relaxed_in": "r²SCAN", "starting_structure": "a calculated one from the Alexandria database"}, "ground_state": {"method": "r²SCAN", "program": "our DFT code", "energy_above_hull_meV_per_atom": 39, "magnetic_order": "none"}, "run_times": {"this_property": ["Our DFT code, r²SCAN single point with Bader charges (8 atoms, 640 k-points): 18 s on 4 vCPUs (AMD EPYC)."]}}